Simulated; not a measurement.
{"formula": "Y2Rh2Cu15", "space_group": "R-3m", "property": "orbital make-up of the electronic states", "method": {"name": "r²SCAN, with Löwdin's projections of the states", "program": "our DFT code", "known_error": "In our tests on 61 crystals, our DFT code and VASP agreed within 0.05 eV on a centre and 1 point on a share nine times in ten, but another choice of orbitals often changes a share by 10 to 60% of itself, and typically moves a centre by 0.1 eV, or by 0.3 for an early metal's d and 0.7 for a metal's p."}, "notes": ["Our DFT code projects the states on free atoms' orbitals, made orthogonal by Löwdin's method, and our own script averages over energy, so counts and shares are approximate.", "A shell's centre is the mean energy of the middle 80% of its filled states, over all its element's atoms, and its marks are the means around their 10% and 90% points. Its count includes its share of the bonds, so a formally empty shell has one too.", "Energies are from the Fermi level, and states are counted down to −12 eV, or −17 for Y 4d. A shell may have gaps between its marks, so its centre is a mean and needn't be a level. Weight in a distant band can pull a mark far out, and the centre too.", "Densities of states are of both spins, and are converged to about 5%, except beside narrow peaks and in dips. Those at the Fermi level are averaged over about 0.1 eV, so beside a steep edge they take in its tail.", "The d shell of Y is wide enough to take in part of the neighbours' states, so its weight in the filled states and at the Fermi level can be too high."], "caution": "Some of these results are doubtful; see the notes after them.", "values": {"filled_shells": {"Y 4d": {"electrons_per_atom": 2.2, "centre_eV": -2.86, "lower_mark_eV": -5.6, "upper_mark_eV": -0.4}, "Rh 4d": {"electrons_per_atom": 8.6, "centre_eV": -2.38, "lower_mark_eV": -4.9, "upper_mark_eV": -0.7}, "Cu 3d": {"electrons_per_atom": 9.8, "centre_eV": -3.13, "lower_mark_eV": -4.5, "upper_mark_eV": -1.9}}, "states_at_the_fermi_level_per_eV_per_atom": 0.42, "mean_states_per_eV_per_atom_in_ranges_from_the_fermi_level": {"−1.5 to 0 eV": 0.64, "−0.3 to 0 eV": 0.4, "0 to 0.3 eV": 0.41, "0 to 1.5 eV": 0.43}, "shares_at_the_fermi_level_percent": {"Rh 4d": 23, "Cu 3d": 22, "Y 4d": 13, "the rest": 41}, "states_at_the_fermi_level_per_eV_per_atom_of_its_element": {"Y 4d": 0.54, "Rh 4d": 0.93, "Cu 3d": 0.12}}, "structure": {"cell": {"a": 8.529, "c": 12.261}, "sites": [["Y", "6c", 0, 0, 0.3345], ["Rh", "6c", 0, 0, 0.1053], ["Cu", "9d", 0.5, 0, 0.5], ["Cu", "18f", 0.2923, 0, 0], ["Cu", "18h", 0.1651, 0.8349, 0.4842]], "relaxed_in": "r²SCAN", "starting_structure": "a calculated one from the Alexandria database"}, "ground_state": {"method": "r²SCAN", "program": "our DFT code", "energy_above_hull_meV_per_atom": 37, "magnetic_order": "none"}, "notes_on_the_results": {"notes": ["Within 1.5 eV of the Fermi level the density of states, per eV and atom and averaged over about 0.1 eV, is highest (1.01) at −1.40 eV. Within 1.5 eV of the Fermi level it is lowest (0.34) at −0.30 eV.", "The rest of the states lies in shells that aren't named, such as most elements' outer s, or in no orbital, as between the atoms. At the Fermi level it is so large that the named shells are a poor description. Most metals' empty p shells aren't projected on, so their neighbours' counts and shares take in part of that weight."]}, "run_times": {"this_property": ["Our DFT code, r²SCAN single point with density of states (19 atoms, 6×6×6 k-mesh, 11×11×11 k-mesh for the density of states): 98 s on 16 vCPUs (Intel Xeon)."]}}